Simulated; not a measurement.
{"formula": "Y4CN", "space_group": "Imma", "property": "phonon-limited electrical resistivity", "method": {"name": "Harmonic phonons and their coupling to the electrons by linear response in r²SCAN, without spin–orbit coupling, and then the Boltzmann equation, whose result our own script scales to the converged plasma energy", "program": "dft", "known_error": "In our tests it gave 0.35 to 1.6 times the measured resistivities of 37 compounds, and typically 0.85 times."}, "notes": ["The mesh of phonons stands for a supercell 14 Å wide. The electrons' smearing of 0.4 eV, with which the phonons were calculated, can hide a weak charge-density wave. For the sums over the Fermi surface, the phonons and their coupling were interpolated onto a much denser mesh.", "The resistivity that is given without an axis is the inverse of the conductivity's mean over directions, the mean free path is a mean too, and the plasma energy a root mean square.", "In our tests on 20 superconductors, λ in r²SCAN was typically 1.5 times the value inferred from experiment."], "caution": "Some of these results are doubtful; see the notes after them.", "structure": {"cell": {"a": 7.167, "b": 7.223, "c": 10.144}, "sites": [["Y", "8h", 0, 0.0175, 0.2427], ["Y", "8i", 0.2364, 0.25, 0.0074], ["C", "4a", 0, 0, 0], ["N", "4c", 0.25, 0.25, 0.25]], "relaxed_in": "r²SCAN", "starting_structure": "a calculated one from the Alexandria database"}, "values": {"resistivity_300K_microohm_cm": 54, "resistivity_by_axis_300K_microohm_cm": {"a": 56, "b": 51, "c": 54}, "resistivity_rise_300K_percent_per_K": 0.4, "resistivity_77K_microohm_cm": 6.4, "resistivity_of_8nm_wire_along_best_of_three_axes_300K_microohm_cm": 76, "current_weighted_mean_free_path_300K_nm": 4.5, "drude_lifetime_300K_fs": 14, "electronic_thermal_conductivity_by_wiedemann_franz_300K_W_per_m_K": 14, "plasma_energy_eV": 2.6, "plasma_energy_by_axis_eV": {"a": 2.5, "b": 2.6, "c": 2.6}, "root_mean_square_fermi_speed_1e6_m_per_s": 0.31, "electron_phonon_coupling_lambda": 0.3, "transport_electron_phonon_coupling": 0.33, "phonon_energy_below_which_half_of_the_transport_coupling_lies_meV": 20, "phonon_energy_below_which_half_of_the_resistivity_at_77K_lies_meV": 16}, "ground_state": {"method": "r²SCAN", "program": "dft", "energy_above_hull_meV_per_atom": 40, "magnetic_order": "none"}, "notes_on_the_results": {"notes": ["In μΩ cm, the resistivity is 1207 times the transport coupling, λ_tr, over the square of the plasma energy in eV, times 0.90 for how fully 300 K excites the phonons, and times 0.99 for the rest: the current favours the states that scatter least, and the bands change within kT of the Fermi level. The rise with temperature and the value at 77 K are by Ziman's formula, which at 77 K lay 10 to 80% above the full Boltzmann equation in our tests.", "The wire is a square one along b, the best of three directions at right angles, whose walls scatter every electron diffusely. Wires in other directions may differ: in our two tests on cubic metals, they gave up to 7% more in NiAl, and about twice as much in ReO₃.", "The mean free path isn't scaled to the converged plasma energy, and its convergence with the mesh for the Fermi surface wasn't checked. With an eighth of the points on the mesh for the Fermi surface, the resistivity comes out 1% higher, and the wire's differs by 1%. The full mesh's density of states is within 3% of the converged one. The phonons' own mesh wasn't refined."]}, "run_times": {"this_property": ["r²SCAN single point, 2 runs (12 atoms): 12 s (48 k-points) and 59 s (7×7×7 k-mesh) on 4 vCPUs.", "r²SCAN relaxation (12 atoms, 144 k-points, 2 steps): 16 s on 4 vCPUs (Intel Xeon 6975P-C).", "r²SCAN DFPT electron–phonon coupling with its ground state, Boltzmann resistivity and Eliashberg equations (12 atoms, 4×4×4 k-mesh, 2×2×2 q-mesh, 12×12×12 fine k- and q-mesh): 12 min on 60 vCPUs (Intel Xeon).", "Together these used 12 vCPU-hours."]}}